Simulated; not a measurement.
{"formula": "AgGaTe2", "space_group": "I-42d", "property": "point defect", "of": {"defect": "Ag vacancy"}, "method": {"name": "r²SCAN+rVV10 supercell at one k-point, searched from several starting structures in PBEsol, corrected for its size, and set against HSE06's band edges, with the energies of the states that are stable or nearly so from a larger supercell of 96 atoms", "program": "VASP 6.6.1, with our DFT code for the band edges and the permittivity, and pydefect 0.10.1 for the correction", "known_error": "This sort of defect wasn't checked systematically, but donors' levels deeper than 0.1 eV were 0.4 eV from measured ones on average, and anion vacancies' 0.6 eV; formation energies were 0.5 eV off for Schottky and Frenkel pairs, nearly all in halides, and a like calculation of neutral oxygen vacancies was 0.8 eV off; those tests had no larger supercell."}, "notes": ["Charges from +1 to −1 were calculated, in a supercell of 48 atoms whose images lie 11.7 Å apart. There, at one mean-value k-point, away from Γ, VASP relaxed six defect structures with PBEsol, and then, with r²SCAN+rVV10, the best at each charge that the defect held. A relaxation stops, often at its first step in the second functional, once it is predicted to gain under 4 meV more in the first or 8 meV in the second, and that gain is counted. One that runs out of steps may have up to 50 meV left. The size correction (after Kumagai and Oba) uses a static permittivity of 11.9 to 12.3 by axis.", "The remaining notes are on the crystal's structure and ground state.", "r²SCAN+rVV10 puts Cu's and Ag's filled d levels too high, so such a compound's gap is typically 0.6 to 1.1 eV too narrow, and can close.", "With spin–orbit coupling a gap in r²SCAN+rVV10 is usually too narrow, so it needn't be nearer the real one than the gap without."], "caution": "The crystal's structure or ground state is in some doubt; see the notes after the results.", "values": {"host_band_gap_eV": 1.24, "stable_charges": [0, -1], "transition_levels": [{"charges": "0/-1", "above_valence_band_eV": 0.03, "below_conduction_band_eV": 1.21, "kind": "shallow acceptor"}], "formation_energy_with_fermi_level_at_valence_band_top_eV": {"0": 0.46, "-1": 0.49}, "formation_energy_with_fermi_level_in_mid_gap_eV": -0.13, "growth_for_these_energies": {"favours_the_defect": "most", "chemical_potentials_from_elements_at_0_K_eV": {"Ag": -0.22}, "in_equilibrium_with": ["solid AgGa₅Te₈ (structure by analogy)", "solid Ga₂Te₅ from the Materials Project"]}, "opposite_growth": {"chemical_potentials_from_elements_at_0_K_eV": {"Ag": 0.0}, "in_equilibrium_with": ["elemental Ag"], "adds_to_formation_energy_eV": 0.22}}, "structure": {"cell": {"a": 6.327, "c": 12.049}, "sites": [["Ag", "4a", 0, 0, 0], ["Ga", "4b", 0, 0, 0.5], ["Te", "8d", 0.2685, 0.25, 0.125]], "relaxed_in": "r²SCAN+rVV10", "starting_structure": "a measured one from the Crystallography Open Database"}, "ground_state": {"method": "r²SCAN+rVV10", "program": "our DFT code", "energy_above_hull_meV_per_atom": 0, "magnetic_order": "none"}, "notes_on_the_results": {"notes": ["Aligned by the mean electrostatic potential, HSE06's valence-band top lies 0.27 eV below r²SCAN+rVV10's, and its conduction-band bottom 0.22 eV above r²SCAN+rVV10's, whose gap is 0.76 eV with the supercell's settings. These values leave out spin–orbit coupling, which narrows the ground state's gap by 0.18 eV. Unless it is said below, a deep level stays put while those edges move, so its depth changes by that edge's shift.", "With r²SCAN+rVV10, VASP also relaxed the states that are stable or nearly so in a larger supercell, of 96 atoms whose images lie 14.7 Å apart, and corrected them likewise. That changed their energies by +0.01 eV at −1. The results include those changes, while the structures and any other state's energy are the first cell's. Counting from the valence-band top, the first cell alone gave (0/−1) shallow, about 0.033 eV from the valence-band top by a hydrogen-like model.", "The level (0/−1) is shallow: no deeper state of its hole was found by a search that began in PBEsol, and a hydrogen-like model with a calculated band mass of 0.35 free-electron masses binds it by roughly 0.033 eV.", "At a charge of −1, its 4 nearest Te (at first 2.77 Å away) move about 0.2 Å inwards.", "With the Fermi level less than 0.75 eV below the conduction-band bottom its energy is below zero, so it would form until it had pushed the Fermi level back.", "The remaining notes are on the crystal's structure and ground state.", "Learned potentials relaxed some other structures of this formula and put them higher, and DFT didn't calculate them, so one may still be lower."]}, "run_times": {"this_property": ["Our DFT code, r²SCAN single point, 2 runs (8 atoms): 6 s (36 k-points) and 11 s (147 k-points) on 4 vCPUs (AMD EPYC).", "Our DFT code, r²SCAN single point with band energies, 3 runs (8 atoms): from 11 s (5×5×5 k-mesh, bands at 3 k-points) to 21 s (5×5×5 k-mesh, bands at 61 k-points) on 4 vCPUs, summing to 43 s.", "Our DFT code, HSE06 single point with band energies (8 atoms, 75 k-points, bands at 1 k-point): 46 s on 16 vCPUs (Intel Xeon 6975P-C).", "Our DFT code, HSE06 single point (8 atoms, 75 k-points): 53 s on 16 vCPUs (Intel Xeon).", "Our DFT code, r²SCAN DFPT Γ-point phonons, permittivity and Born charges with their ground state (8 atoms, 147 k-points, further k-points of its own for the field's response): 2.3 min on 16 vCPUs (AMD EPYC).", "pydefect, finite-size charge corrections, 6 runs: 2 to 3 s each on 4 vCPUs, summing to 14 s.", "Its runs, timed or not, include those on the perfect crystal, and any on an element, but not those behind its hull of competing phases."]}}